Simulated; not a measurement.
{"series": "Core levels of the products of the adsorption of the compounds M(NMe2)4 on hydroxylated anatase TiO₂(001), with 4.7 terminal OH per nm²", "what_changes": "the central atom M", "about": "These values are gathered from the members' own records, and the series may have further members that aren't given here. A pair of members is compared in the methods that have both. The methods disagree on it if two put it in opposite orders, each by more than any stated margin, and it's otherwise too close to tell if one is within that margin. Signs are counted likewise. A percentage is null where the mean size is within the margin. Agreement between methods doesn't show that they're right.", "quantities": [{"quantity": "shift of the named atom's line from the free molecule's, in eV", "methods_and_checks": ["Plane-wave PAW DFT in VASP 6.6.1, as the difference of total energies with and without a core hole, corrected on a surface for the hole's periodic images. Each functional takes the same structure, which r²SCAN+rVV10 in our DFT code relaxed, mostly from a learned potential's proposal. Each element's binding energies are tied to one measured line, so the functionals' agreement on their size shows little, and it's their changes between members that test them. The runs have a frozen core, and on our test molecules r²SCAN's 2p shifts of Al, Si, P and S were on average 6 to 7% larger than all-electron PySCF's, by up to 0.6 eV, and some metals' were off by as large a share or more. A small shift whose initial- and final-state parts nearly cancel can be off by a larger one. A member with unlike atoms of an element gives the sort that its note names. Unless the quantity names an element, that atom can be of another element from one member to the next, as the one that binds comes first. Outside metals each face has its own zero, its vacuum level, so a change of binding energy between faces includes that of their potentials, and spectra wouldn't show it as it stands. Members can differ in their site and coverage, and their own records have the known errors."], "members": [{"member": "Ti(NMe2)4", "note": "2p3/2 of Ti in C8H25N4Ti, bonded to 4 N, and to O of the surface; counted from free Ti(NMe2)4's Ti bonded to 4 N; its sort is unchecked against measurements", "r²SCAN": 1.22, "HSE06": 1.24, "PBEsol": 1.15}, {"member": "Zr(NMe2)4", "note": "3d5/2 of Zr in C8H26N4Zr, bonded to 4 N, and to 2 O of the surface; counted from free Zr(NMe2)4's Zr bonded to 4 N; its sort is unchecked against measurements", "r²SCAN": 1.36, "HSE06": 1.41, "PBEsol": 1.27}, {"member": "Hf(NMe2)4", "note": "4f7/2 of Hf in C8H25HfN4, bonded to 4 N, and to 2 O of the surface; counted from free Hf(NMe2)4's Hf bonded to 4 N; its sort is unchecked against measurements", "r²SCAN": 1.21, "HSE06": 1.24, "PBEsol": 1.12}], "agreement": {"margin": 0.1, "all methods": {"on_each_member's_sign": {"agree": 3, "disagree": 0}, "on_each_pair's_order": {"agree": 2, "disagree": 0, "too_close_to_tell": 1}}, "HSE06 against r²SCAN": {"on_each_member's_sign": {"agree": 3, "disagree": 0}, "on_each_pair's_order": {"agree": 2, "disagree": 0, "too_close_to_tell": 1}, "mean_difference": 0.0333, "mean_absolute_difference_as_percent_of_the_mean_size": 2.6, "mean_absolute_difference_in_changes_between_members_as_percent_of_their_mean_size": 20.0}, "PBEsol against r²SCAN": {"on_each_member's_sign": {"agree": 3, "disagree": 0}, "on_each_pair's_order": {"agree": 2, "disagree": 0, "too_close_to_tell": 1}, "mean_difference": -0.0833, "mean_absolute_difference_as_percent_of_the_mean_size": 6.6, "mean_absolute_difference_in_changes_between_members_as_percent_of_their_mean_size": 13.3}}}, {"quantity": "N 1s binding energy from the clean face's vacuum level, in eV", "methods_and_checks": ["Plane-wave PAW DFT in VASP 6.6.1, as the difference of total energies with and without a core hole, corrected on a surface for the hole's periodic images. Each functional takes the same structure, which r²SCAN+rVV10 in our DFT code relaxed, mostly from a learned potential's proposal. Each element's binding energies are tied to one measured line, so the functionals' agreement on their size shows little, and it's their changes between members that test them. The runs have a frozen core, and on our test molecules r²SCAN's 2p shifts of Al, Si, P and S were on average 6 to 7% larger than all-electron PySCF's, by up to 0.6 eV, and some metals' were off by as large a share or more. A small shift whose initial- and final-state parts nearly cancel can be off by a larger one. A member with unlike atoms of an element gives the sort that its note names. Unless the quantity names an element, that atom can be of another element from one member to the next, as the one that binds comes first. Outside metals each face has its own zero, its vacuum level, so a change of binding energy between faces includes that of their potentials, and spectra wouldn't show it as it stands. Members can differ in their site and coverage, and their own records have the known errors."], "members": [{"member": "Ti(NMe2)4", "note": "1s of N in C8H25N4Ti, bonded to 2 C and Ti; its sort is unchecked against measurements", "r²SCAN": 403.49, "HSE06": 403.52, "PBEsol": 403.64}, {"member": "Zr(NMe2)4", "note": "1s of N in C8H26N4Zr, bonded to H, 2 C and Zr; its sort is unchecked against measurements", "r²SCAN": 404.98, "HSE06": 405.09, "PBEsol": 405.01}, {"member": "Hf(NMe2)4", "note": "1s of N in C8H25HfN4, bonded to 2 C and Hf, and to Ti of the surface; its sort is unchecked against measurements", "r²SCAN": 403.15, "HSE06": 403.3, "PBEsol": 403.29}], "agreement": {"margin": 0.1, "all methods": {"on_each_member's_sign": {"agree": 3, "disagree": 0}, "on_each_pair's_order": {"agree": 3, "disagree": 0}}, "HSE06 against r²SCAN": {"on_each_member's_sign": {"agree": 3, "disagree": 0}, "on_each_pair's_order": {"agree": 3, "disagree": 0}, "mean_difference": 0.0967, "mean_absolute_difference_as_percent_of_the_mean_size": 0.0, "mean_absolute_difference_in_changes_between_members_as_percent_of_their_mean_size": 6.6}, "PBEsol against r²SCAN": {"on_each_member's_sign": {"agree": 3, "disagree": 0}, "on_each_pair's_order": {"agree": 3, "disagree": 0}, "mean_difference": 0.107, "mean_absolute_difference_as_percent_of_the_mean_size": 0.0, "mean_absolute_difference_in_changes_between_members_as_percent_of_their_mean_size": 6.6}}}, {"quantity": "C 1s binding energy from the clean face's vacuum level, in eV", "methods_and_checks": ["Plane-wave PAW DFT in VASP 6.6.1, as the difference of total energies with and without a core hole, corrected on a surface for the hole's periodic images. Each functional takes the same structure, which r²SCAN+rVV10 in our DFT code relaxed, mostly from a learned potential's proposal. Each element's binding energies are tied to one measured line, so the functionals' agreement on their size shows little, and it's their changes between members that test them. The runs have a frozen core, and on our test molecules r²SCAN's 2p shifts of Al, Si, P and S were on average 6 to 7% larger than all-electron PySCF's, by up to 0.6 eV, and some metals' were off by as large a share or more. A small shift whose initial- and final-state parts nearly cancel can be off by a larger one. A member with unlike atoms of an element gives the sort that its note names. Unless the quantity names an element, that atom can be of another element from one member to the next, as the one that binds comes first. Outside metals each face has its own zero, its vacuum level, so a change of binding energy between faces includes that of their potentials, and spectra wouldn't show it as it stands. Members can differ in their site and coverage, and their own records have the known errors."], "members": [{"member": "Ti(NMe2)4", "note": "1s of C in C8H25N4Ti, bonded to 3 H and N; its sort is unchecked against measurements", "r²SCAN": 291.27, "HSE06": 291.31, "PBEsol": 291.18}, {"member": "Zr(NMe2)4", "note": "1s of C in C8H26N4Zr, bonded to 3 H and N; its sort is unchecked against measurements", "r²SCAN": 291.2, "HSE06": 291.25, "PBEsol": 291.12}, {"member": "Hf(NMe2)4", "note": "1s of C in C8H25HfN4, bonded to 3 H and N; its sort is unchecked against measurements", "r²SCAN": 290.66, "HSE06": 290.7, "PBEsol": 290.59}], "agreement": {"margin": 0.1, "all methods": {"on_each_member's_sign": {"agree": 3, "disagree": 0}, "on_each_pair's_order": {"agree": 2, "disagree": 0, "too_close_to_tell": 1}}, "HSE06 against r²SCAN": {"on_each_member's_sign": {"agree": 3, "disagree": 0}, "on_each_pair's_order": {"agree": 2, "disagree": 0, "too_close_to_tell": 1}, "mean_difference": 0.0433, "mean_absolute_difference_as_percent_of_the_mean_size": 0.0, "mean_absolute_difference_in_changes_between_members_as_percent_of_their_mean_size": 1.6}, "PBEsol against r²SCAN": {"on_each_member's_sign": {"agree": 3, "disagree": 0}, "on_each_pair's_order": {"agree": 2, "disagree": 0, "too_close_to_tell": 1}, "mean_difference": -0.08, "mean_absolute_difference_as_percent_of_the_mean_size": 0.0, "mean_absolute_difference_in_changes_between_members_as_percent_of_their_mean_size": 3.3}}}, {"quantity": "shift from the substrate's own line, of a surface atom that the species has changed, in eV", "methods_and_checks": ["Plane-wave PAW DFT in VASP 6.6.1, as the difference of total energies with and without a core hole, corrected on a surface for the hole's periodic images. Each functional takes the same structure, which r²SCAN+rVV10 in our DFT code relaxed, mostly from a learned potential's proposal. Each element's binding energies are tied to one measured line, so the functionals' agreement on their size shows little, and it's their changes between members that test them. The runs have a frozen core, and on our test molecules r²SCAN's 2p shifts of Al, Si, P and S were on average 6 to 7% larger than all-electron PySCF's, by up to 0.6 eV, and some metals' were off by as large a share or more. A small shift whose initial- and final-state parts nearly cancel can be off by a larger one. A member with unlike atoms of an element gives the sort that its note names. Unless the quantity names an element, that atom can be of another element from one member to the next, as the one that binds comes first. Outside metals each face has its own zero, its vacuum level, so a change of binding energy between faces includes that of their potentials, and spectra wouldn't show it as it stands. Members can differ in their site and coverage, and their own records have the known errors."], "members": [{"member": "Ti(NMe2)4", "note": "1s of surface O bonded to H and Ti, and to Ti of the species; its sort is unchecked against measurements", "r²SCAN": 0.66, "HSE06": 0.61, "PBEsol": 0.62}, {"member": "Zr(NMe2)4", "note": "1s of surface O bonded to Ti, and to Zr of the species; its sort is unchecked against measurements", "r²SCAN": -0.31, "HSE06": -0.38, "PBEsol": -0.26}, {"member": "Hf(NMe2)4", "note": "2p3/2 of surface Ti bonded to 5 O, and to N of the species; its own record has a doubt; its sort is unchecked against measurements. Its energy was slow to settle, probably as electrons drifted into a level that the hole pulls down, so every functional's value may include some or all of that transfer.", "PBEsol": -0.29}]}]}